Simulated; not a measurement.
{"formula": "ScZr5", "space_group": "P-62m", "property": "electric field gradients and quadrupole couplings", "method": {"name": "r²SCAN", "program": "dft", "known_error": "In our tests on 74 crystals, 83 quadrupole couplings of various elements lay typically 10% from the measured ones, and within 25% four times in five, though small ones can be far off."}, "notes": ["The gradients are for atoms at rest. Vzz is the tensor's principal value of largest size. A coupling is the size of eQVzz/h, for the isotope's tabulated quadrupole moment Q (Stone, IAEA, INDC(NDS)-0833, 2021). A site's number counts its element's sites in the structure's order."], "caution": "Some of these results are doubtful; see the notes after them.", "structure": {"cell": {"a": 5.64, "c": 5.13}, "sites": [["Sc", "1a", 0, 0, 0], ["Zr", "2c", "1/3", "2/3", 0], ["Zr", "3g", 0.3376, 0, 0.5]], "relaxed_in": "r²SCAN", "starting_structure": "a calculated one from the Open Quantum Materials Database"}, "values": {"sites": {"Sc": {"Vzz_1e21_V_per_m2": 2.17, "asymmetry": 0.0, "Vzz_axis": "along c", "isotope": "45Sc", "quadrupole_coupling_size_MHz": 11.5, "highest_NQR_line_MHz": 2.47}, "Zr1": {"Vzz_1e21_V_per_m2": 4.21, "asymmetry": 0.0, "isotope": "91Zr", "quadrupole_coupling_size_MHz": 17.9, "highest_NQR_line_MHz": 5.38}, "Zr2": {"Vzz_1e21_V_per_m2": 6.04, "asymmetry": 0.06, "isotope": "91Zr", "quadrupole_coupling_size_MHz": 25.7, "highest_NQR_line_MHz": 7.71}}}, "ground_state": {"method": "r²SCAN", "program": "dft", "energy_above_hull_meV_per_atom": 13, "magnetic_order": "none"}, "notes_on_the_results": {"notes": ["At Zr1 and Zr2, a coarser mesh of k-points may change the gradient by up to a quarter, or by 0.04 × 10²¹ V/m² where it is small."]}, "run_times": {"this_property": ["r²SCAN single point with electric field gradients (6 atoms, 3,600 k-points): 14 s on 16 vCPUs (AMD EPYC).", "r²SCAN single point with electric field gradients (6 atoms, 1,573 k-points): 27 s on 4 vCPUs (AMD EPYC).", "Together these used 5.5 vCPU-minutes."]}}